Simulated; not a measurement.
{"series": "recombinative desorption, as the strain changes (reaction: Cl* + H* → HCl(g); crystal: Ge; face: (001)-2×1; cover of the other sites: none; at neighbouring atoms of two dimers in one row (Ge–Cl and Ge–H))", "what_changes": "the strain", "about": "These values are gathered from the members' own records, and the series may have further members that aren't given here. A pair of members is compared in the methods that have both. The methods disagree on it if two put it in opposite orders, each by more than any stated margin, and it's otherwise too close to tell if one is within that margin. Signs are counted likewise. A percentage is null where the mean size is within the margin. Agreement between methods doesn't show that they're right.", "quantities": [{"quantity": "the barrier from the lowest earlier minimum on the surface to the saddle, in eV", "methods_and_checks": ["Plane-wave PAW DFT on slabs in the DFT code, with no zero-point terms. A learned potential proposed the structures, r²SCAN+rVV10 converged them, and any other method is a single point on those. This sort of step missed our check against measurements. Against 6 measured barriers to the desorption of H₂ from Si, Ge and diamond, and of HCl and HBr from Ge, with zero-point terms added and the lowest of our mechanisms for each, r²SCAN+rVV10 was off by 0.33 eV on average (15% of their mean size), and too high in 4. On the same structures the error was 0.34 eV (15%) in HSE06-D3(BJ), 0.43 eV (19%) in rev-vdW-DF2, 0.49 eV (21%) in RPBE. Of 8 differences over 0.3 eV between those cases, r²SCAN+rVV10 had the right sign in 8, and was off by 0.63 eV (39%) on average. Most of the references rest on desorption peaks with an assumed prefactor, and are uncertain by about 15%. The largest misses, on diamond, are each for one mechanism. RPBE has no dispersion term, so can put a state that dispersion binds, as it does a large adsorbed molecule, far too high. The methods' agreement is therefore also counted without it."], "members": [{"member": "strained by −3.0% in its plane", "note": "Its own record lists a doubt.", "r²SCAN+rVV10": 1.29, "HSE06-D3(BJ)": 1.27, "rev-vdW-DF2": 1.07, "RPBE": 1.09}, {"member": "strained by −1.5% in its plane", "r²SCAN+rVV10": 1.34, "HSE06-D3(BJ)": 1.33, "rev-vdW-DF2": 1.11, "RPBE": 1.13}, {"member": "none", "r²SCAN+rVV10": 1.39, "HSE06-D3(BJ)": 1.38, "rev-vdW-DF2": 1.16, "RPBE": 1.2}, {"member": "strained by +1.5% in its plane", "r²SCAN+rVV10": 1.43, "HSE06-D3(BJ)": 1.42, "rev-vdW-DF2": 1.2, "RPBE": 1.24}], "agreement": {"margin": 0.03, "all methods but RPBE": {"on_each_member's_sign": {"agree": 4, "disagree": 0}, "on_each_pair's_order": {"agree": 6, "disagree": 0}}, "all methods": {"on_each_member's_sign": {"agree": 4, "disagree": 0}, "on_each_pair's_order": {"agree": 6, "disagree": 0}}, "HSE06-D3(BJ) against r²SCAN+rVV10": {"on_each_member's_sign": {"agree": 4, "disagree": 0}, "on_each_pair's_order": {"agree": 6, "disagree": 0}, "mean_difference": -0.0125, "mean_absolute_difference_as_percent_of_the_mean_size": 0.9, "mean_absolute_difference_in_changes_between_members_as_percent_of_their_mean_size": 6.4}, "rev-vdW-DF2 against r²SCAN+rVV10": {"on_each_member's_sign": {"agree": 4, "disagree": 0}, "on_each_pair's_order": {"agree": 6, "disagree": 0}, "mean_difference": -0.227, "mean_absolute_difference_as_percent_of_the_mean_size": 16.7, "mean_absolute_difference_in_changes_between_members_as_percent_of_their_mean_size": 6.4}, "RPBE against r²SCAN+rVV10": {"on_each_member's_sign": {"agree": 4, "disagree": 0}, "on_each_pair's_order": {"agree": 6, "disagree": 0}, "mean_difference": -0.198, "mean_absolute_difference_as_percent_of_the_mean_size": 14.5, "mean_absolute_difference_in_changes_between_members_as_percent_of_their_mean_size": 14.9}}}, {"quantity": "the largest rise on the whole way from the reactants to the products, any desorption included, in eV", "methods_and_checks": ["Plane-wave PAW DFT on slabs in the DFT code, with no zero-point terms. A learned potential proposed the structures, r²SCAN+rVV10 converged them, and any other method is a single point on those. This sort of step missed our check against measurements. Against 6 measured barriers to the desorption of H₂ from Si, Ge and diamond, and of HCl and HBr from Ge, with zero-point terms added and the lowest of our mechanisms for each, r²SCAN+rVV10 was off by 0.33 eV on average (15% of their mean size), and too high in 4. On the same structures the error was 0.34 eV (15%) in HSE06-D3(BJ), 0.43 eV (19%) in rev-vdW-DF2, 0.49 eV (21%) in RPBE. Of 8 differences over 0.3 eV between those cases, r²SCAN+rVV10 had the right sign in 8, and was off by 0.63 eV (39%) on average. Most of the references rest on desorption peaks with an assumed prefactor, and are uncertain by about 15%. The largest misses, on diamond, are each for one mechanism. RPBE has no dispersion term, so can put a state that dispersion binds, as it does a large adsorbed molecule, far too high. The methods' agreement is therefore also counted without it."], "members": [{"member": "strained by −3.0% in its plane", "note": "Its own record lists a doubt.", "r²SCAN+rVV10": 1.72, "HSE06-D3(BJ)": 1.67, "rev-vdW-DF2": 1.39, "RPBE": 1.09}, {"member": "strained by −1.5% in its plane", "r²SCAN+rVV10": 1.75, "HSE06-D3(BJ)": 1.69, "rev-vdW-DF2": 1.42, "RPBE": 1.13}, {"member": "none", "r²SCAN+rVV10": 1.78, "HSE06-D3(BJ)": 1.71, "rev-vdW-DF2": 1.45, "RPBE": 1.2}, {"member": "strained by +1.5% in its plane", "r²SCAN+rVV10": 1.81, "HSE06-D3(BJ)": 1.73, "rev-vdW-DF2": 1.48, "RPBE": 1.24}], "agreement": {"margin": 0.03, "all methods but RPBE": {"on_each_member's_sign": {"agree": 4, "disagree": 0}, "on_each_pair's_order": {"agree": 3, "disagree": 0, "too_close_to_tell": 3}}, "all methods": {"on_each_member's_sign": {"agree": 4, "disagree": 0}, "on_each_pair's_order": {"agree": 3, "disagree": 0, "too_close_to_tell": 3}}, "HSE06-D3(BJ) against r²SCAN+rVV10": {"on_each_member's_sign": {"agree": 4, "disagree": 0}, "on_each_pair's_order": {"agree": 3, "disagree": 0, "too_close_to_tell": 3}, "mean_difference": -0.065, "mean_absolute_difference_as_percent_of_the_mean_size": 3.7, "mean_absolute_difference_in_changes_between_members_as_percent_of_their_mean_size": 33.3}, "rev-vdW-DF2 against r²SCAN+rVV10": {"on_each_member's_sign": {"agree": 4, "disagree": 0}, "on_each_pair's_order": {"agree": 3, "disagree": 0, "too_close_to_tell": 3}, "mean_difference": -0.33, "mean_absolute_difference_as_percent_of_the_mean_size": 18.7, "mean_absolute_difference_in_changes_between_members_as_percent_of_their_mean_size": 0.0}, "RPBE against r²SCAN+rVV10": {"on_each_member's_sign": {"agree": 4, "disagree": 0}, "on_each_pair's_order": {"agree": 3, "disagree": 0, "too_close_to_tell": 3}, "mean_difference": -0.6, "mean_absolute_difference_as_percent_of_the_mean_size": 34.0, "mean_absolute_difference_in_changes_between_members_as_percent_of_their_mean_size": 73.3}}}, {"quantity": "the reaction energy, in eV", "methods_and_checks": ["Plane-wave PAW DFT on slabs in the DFT code, with no zero-point terms. A learned potential proposed the structures, r²SCAN+rVV10 converged them, and any other method is a single point on those. This sort of step missed our check against measurements. Against 6 measured barriers to the desorption of H₂ from Si, Ge and diamond, and of HCl and HBr from Ge, with zero-point terms added and the lowest of our mechanisms for each, r²SCAN+rVV10 was off by 0.33 eV on average (15% of their mean size), and too high in 4. On the same structures the error was 0.34 eV (15%) in HSE06-D3(BJ), 0.43 eV (19%) in rev-vdW-DF2, 0.49 eV (21%) in RPBE. Of 8 differences over 0.3 eV between those cases, r²SCAN+rVV10 had the right sign in 8, and was off by 0.63 eV (39%) on average. Most of the references rest on desorption peaks with an assumed prefactor, and are uncertain by about 15%. The largest misses, on diamond, are each for one mechanism. RPBE has no dispersion term, so can put a state that dispersion binds, as it does a large adsorbed molecule, far too high. The methods' agreement is therefore also counted without it."], "members": [{"member": "strained by −3.0% in its plane", "note": "Its own record lists a doubt.", "r²SCAN+rVV10": 1.72, "HSE06-D3(BJ)": 1.67, "rev-vdW-DF2": 1.39, "RPBE": 1.05}, {"member": "strained by −1.5% in its plane", "r²SCAN+rVV10": 1.75, "HSE06-D3(BJ)": 1.69, "rev-vdW-DF2": 1.42, "RPBE": 1.08}, {"member": "none", "r²SCAN+rVV10": 1.78, "HSE06-D3(BJ)": 1.71, "rev-vdW-DF2": 1.45, "RPBE": 1.13}, {"member": "strained by +1.5% in its plane", "r²SCAN+rVV10": 1.81, "HSE06-D3(BJ)": 1.73, "rev-vdW-DF2": 1.48, "RPBE": 1.17}], "agreement": {"margin": 0.03, "all methods but RPBE": {"on_each_member's_sign": {"agree": 4, "disagree": 0}, "on_each_pair's_order": {"agree": 3, "disagree": 0, "too_close_to_tell": 3}}, "all methods": {"on_each_member's_sign": {"agree": 4, "disagree": 0}, "on_each_pair's_order": {"agree": 3, "disagree": 0, "too_close_to_tell": 3}}, "HSE06-D3(BJ) against r²SCAN+rVV10": {"on_each_member's_sign": {"agree": 4, "disagree": 0}, "on_each_pair's_order": {"agree": 3, "disagree": 0, "too_close_to_tell": 3}, "mean_difference": -0.065, "mean_absolute_difference_as_percent_of_the_mean_size": 3.7, "mean_absolute_difference_in_changes_between_members_as_percent_of_their_mean_size": 33.3}, "rev-vdW-DF2 against r²SCAN+rVV10": {"on_each_member's_sign": {"agree": 4, "disagree": 0}, "on_each_pair's_order": {"agree": 3, "disagree": 0, "too_close_to_tell": 3}, "mean_difference": -0.33, "mean_absolute_difference_as_percent_of_the_mean_size": 18.7, "mean_absolute_difference_in_changes_between_members_as_percent_of_their_mean_size": 0.0}, "RPBE against r²SCAN+rVV10": {"on_each_member's_sign": {"agree": 4, "disagree": 0}, "on_each_pair's_order": {"agree": 3, "disagree": 0, "too_close_to_tell": 3}, "mean_difference": -0.657, "mean_absolute_difference_as_percent_of_the_mean_size": 37.3, "mean_absolute_difference_in_changes_between_members_as_percent_of_their_mean_size": 36.7}}}]}